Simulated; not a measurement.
{"formula": "W5Mo7", "space_group": "P2/m", "property": "relaxed structure and formation energy", "method": {"name": "r²SCAN", "program": "dft", "known_error": "On alloys and other crystals with few anions or none in our tests, it missed measured formation enthalpies by 0.05 eV per atom and volumes by 1.5% on average. Its competing phases and elements may have used any of our builds. Put on one zero, their energies agreed within 0.13 meV per atom in nine of ten, but about one magnetic run in fifty ended in another state."}, "notes": ["A learned potential took the relaxation's first steps, and DFT finished it. No distortion of lower symmetry was looked for, except any that an order of spins or orbitals brings, so the crystal may be unstable against one.", "The values with spin–orbit coupling rest on a further run, with no atom moved. All the others leave it out.", "The hull is built from a list of measured and predicted phases of these elements, in the same method. Most of those were relaxed by a learned potential and then loosely by DFT, which in a few left the potential's cell as it was.", "In our tests the cohesive energies of 22 transition metals missed by 0.4 eV per atom on average, and a compound carries its elements' errors in proportion.", "The states at the Fermi level are averaged over about 0.1 eV.", "A label such as W1 counts that element's sites, in the structure's order.", "The formation energy is relative to bcc W and bcc Mo.", "Our list of phases has no other structure of this formula, so none was compared."], "values": {"formation_energy_eV_per_atom": 0.0, "energy_above_hull_meV_per_atom": 7, "cohesive_energy_eV_per_atom": 6.6, "band_gap_eV": 0.0, "states_at_fermi_level_per_eV_per_atom": 0.51, "unenhanced_sommerfeld_coefficient_mJ_per_K2_per_mol_of_atoms": 1.19, "density_g_per_cm3": 13.97, "volume_Å3_per_atom": 15.76, "magnetic_order": "none", "formation_energy_with_spin_orbit_eV_per_atom": 0.008, "band_gap_with_spin_orbit_eV": 0.0, "states_at_fermi_level_with_spin_orbit_per_eV_per_atom": 0.5, "dimensions_of_bonding": 3, "is_polar": false, "nearest_neighbours_Å": {"Mo–Mo": 2.73, "W–Mo": 2.73, "W–W": 2.74}, "neighbours": {"W1": "8 Mo (2 at 2.73 and 6 at 3.16 Å) and 6 W at 2.74 Å", "W2": "6 W (2 at 2.74 and 4 at 3.15 Å) and 8 Mo (6 at 2.74 and 2 at 3.16 Å)", "W3": "12 Mo (6 at 2.73 to 2.74 and 6 at 3.15 to 3.16 Å) and 2 W at 2.74 Å", "W4": "8 Mo (5 at 2.73 to 2.74 and 3 at 3.15 to 3.16 Å) and 6 W (3 at 2.74, 2 at 3.15 and 1 at 3.17 Å)", "Mo1": "10 Mo (6 at 2.73 and 4 at 3.16 Å) and 4 W (2 at 2.74 and 2 at 3.15 Å)", "Mo2 and Mo3": "8 Mo (5 at 2.73 to 2.74 and 3 at 3.15 to 3.16 Å) and 6 W (3 at 2.73 to 2.74 and 3 at 3.16 Å)", "Mo4": "6 Mo (3 at 2.73, 2 at 3.16 and 1 at 3.17 Å) and 8 W (5 at 2.73 to 2.74 and 3 at 3.15 to 3.16 Å)"}, "lowest_mixture_of_other_formulas": [{"formula": "WMo", "space_group": "Pm-3m", "share_of_atoms": 0.833, "formation_energy_eV_per_atom": -0.008, "structure_is_from": "OQMD"}, {"formula": "Mo", "share_of_atoms": 0.167}], "energy_above_that_mixture_meV_per_atom": 7}, "structure": {"cell": {"a": 5.473, "b": 4.467, "c": 7.734, "beta": 90.01}, "sites": [["W", "1a", 0, 0, 0], ["W", "1d", 0.5, 0, 0], ["W", "1f", 0, 0.5, 0.5], ["W", "2n", 0.168, 0.5, 0.8335], ["Mo", "1h", 0.5, 0.5, 0.5], ["Mo", "2m", 0.1663, 0, 0.3333], ["Mo", "2m", 0.333, 0, 0.6662], ["Mo", "2n", 0.3327, 0.5, 0.1671]], "relaxed_in": "r²SCAN", "before_relaxation": {"source": "a calculated one from the Alexandria database", "space_group": "P2/m", "cell": {"a": 5.482, "b": 4.505, "c": 7.756, "beta": 90.06}, "sites": [["W", "1a", 0, 0, 0], ["W", "1d", 0.5, 0, 0], ["W", "1f", 0, 0.5, 0.5], ["W", "2n", 0.1675, 0.5, 0.8332], ["Mo", "1h", 0.5, 0.5, 0.5], ["Mo", "2m", 0.1668, 0, 0.3335], ["Mo", "2m", 0.3334, 0, 0.6665], ["Mo", "2n", 0.3328, 0.5, 0.167]]}}, "notes_on_the_results": {"notes": ["The relaxed crystal is itself among the listed phases, one from Alexandria.", "No lower state came from starting with parallel spins."]}, "run_times": {"relaxation_and_ground_state": ["The learned potential PET-MAD, first guess at the structure, which DFT may not use (12 atoms): 14 s on 4 vCPUs (AMD EPYC).", "r²SCAN single point, 2 runs (12 atoms): 15 s (180 k-points, light settings) and 17 s (48 k-points, spin-polarised) on 4 vCPUs (AMD EPYC).", "r²SCAN single point, 3 runs (12 atoms): from 10 s (180 k-points, spin-polarised, light settings) to 14 s (480 k-points) on 16 vCPUs (AMD EPYC), summing to 35 s.", "r²SCAN relaxation, 2 runs (12 atoms): 16 s (210 k-points, 6 steps) and 23 s (480 k-points, 5 steps) on 16 vCPUs (AMD EPYC).", "r²SCAN single point with band energies (12 atoms, 240 k-points, bands at 327 k-points): 17 s on 16 vCPUs (AMD EPYC).", "r²SCAN single point with density of states (12 atoms, 96 k-points, 768-point k-mesh for the density of states): 11 s on 16 vCPUs (AMD EPYC).", "r²SCAN+SOC single point with density of states (12 atoms, 96 k-points, 768-point k-mesh for the density of states): 50 s on 16 vCPUs (AMD EPYC).", "Together these used 44 vCPU-minutes."]}}